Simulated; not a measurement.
{"conductor": "NbP (TaAs type)", "space_group": "I4_1md (109)", "shape": "a free-standing (100) film", "atoms_in_the_bare_cut's_repeat": "Nb22P22", "nominal_thickness_nm_at_r²SCAN's_lattice": 1.84, "series": ["The (100) films of NbP (TaAs type)", "Conductors' bare films of about 1.8 nm in thickness"], "about": "The ballistic conductance counts the channels that are open along the current, with the atoms at rest. It's the most that this perfect periodic structure could pass, with ideal contacts, and isn't a resistivity: a real line conducts far less once it's longer than a mean free path, and roughness can scatter its surface's states most.", "method": "Plane-wave PAW DFT in VASP, in r²SCAN, PBEsol, RPBE and PBEsol+SOC, at 450 eV, with the datasets P and Nb_pv, about 15 Å of vacuum and no dipole correction. The structure is r²SCAN's, and in PBEsol and RPBE it's scaled evenly to that method's own bulk volume, without being relaxed again. PBEsol+SOC adds spin–orbit coupling to PBEsol's converged potential, without further self-consistency. The self-consistent run, which gives the work function, has a Gaussian smearing of 0.06 eV, and k-points that span 60 Å or more. In its fixed potential we took the bands and their slopes at 90 k-points in r²SCAN. Our own script then continued each level linearly across its cell of that mesh, found the chemical potential at 300 K, and averaged the number of open channels over the electrons' energies. The bulk's values are calculated likewise, along the same direction, with our tests' finer mesh and shorter step, which may still leave them a few per cent too high. The nominal thickness is that of a layer that holds the conductor's atoms at the bulk's mean volume for an atom. The excess energy is at 0 K, over as much of the bulk crystal as its atoms make. 1 fΩ m² is 10⁻¹⁵ Ω m², and one quantum is 77.5 µS.", "structure_found_by": "It's a flat cut through the crystal. It keeps r²SCAN's bulk lattice along its plane, in the shortest repeat. PBEsol relaxed all its atoms, both as cut and from a shaken start with no symmetry. The shaken one ended no lower, to within 12 meV, so r²SCAN then relaxed the other. Longer repeats and other packings weren't searched, so it needn't be the lowest form, and a real film might reconstruct or break up. r²SCAN's relaxation has 0.1 eV of smearing, and k-points that span 40 Å or more. With those it also tried a start with parallel moments and one with mixed signs. The cell is 0.065 eV lower with moments, so it was relaxed again with them, and the other methods start from those. Each method's final run also started from larger moments, whose state is taken, with no further relaxation, if it's over 3 meV lower. Another magnetic order may be lower still.", "tests": "Our sums gave free electrons' exact conductance within 1% in one, two and three dimensions, but they can miscount at a node or a small gap, usually upwards, unless the mesh there is very fine. Several metals' bulk conductances are within about 1% of those that a second code, our DFT code, gave by another method, and CoSi's and CuAl2's within 3%. A finer mesh moved most tested bulks' by at most about 1%. In seven films, of Cu, Ru, Mo, NiAl, MoP, CoSi and NbAs, a cutoff of 600 eV, 5 Å more vacuum, denser k-points or a finer mesh for the bands moved r²SCAN's conductance by at most 1.1%, its excess energy by 0.4% and its work function by 0.03 eV (0.7%). ", "lab_check": "The conductance hasn't been checked against measurements. The work functions missed our check, on 24 clean faces of ten elements, in films of 1.5 nm or more, against Derry, Kern and Worth's recommended values (as arXiv:1902.07811 quotes them). On average r²SCAN's were 0.28 eV (5.9%) off, PBEsol's 0.20 eV (4.2%) and RPBE's 0.41 eV (8.7%), mostly too low, where our mark was 5%. Their changes between faces were 38 to 43% off, against a mark of 35%, though about 89% had the right sign.", "doubts": ["Some of these results are doubtful; see the notes after them."], "results": {"r²SCAN": {"ballistic_conductance_along": {"[010]": {"in_quanta_of_2e2_over_h_per_nm_of_width": 3.94, "per_area_of_the_cross_section_per_fOhm_m2": 0.166, "the_bulk's_per_fOhm_m2": 0.0568, "over_the_bulk's": 2.92, "quanta_with_the_chemical_potential_shifted_by_eV": {"-0.2": 7.06, "-0.1": 6.29, "+0.1": 3.43, "+0.2": 4.77}, "percent_in_the_up_spin": 51, "conductivity_over_the_bulk's_if_all_states_had_one_lifetime": 1.47}, "[001]": {"in_quanta_of_2e2_over_h_per_nm_of_width": 2.06, "per_area_of_the_cross_section_per_fOhm_m2": 0.0864, "the_bulk's_per_fOhm_m2": 0.0256, "over_the_bulk's": 3.38, "quanta_with_the_chemical_potential_shifted_by_eV": {"-0.2": 1.93, "-0.1": 2.48, "+0.1": 1.58, "+0.2": 2.11}, "percent_in_the_up_spin": 61, "conductivity_over_the_bulk's_if_all_states_had_one_lifetime": 1.91}}, "density_of_states_at_the_chemical_potential_per_eV_and_atom_of_the_conductor": 0.252, "the_bulk's_density_of_states": 0.0444, "work_function_eV": 4.69, "excess_energy_eV_per_atom": 0.301, "excess_energy_per_nominal_surface_J_m2": 2.76, "moments_in_the_atoms'_spheres_muB": {"least": -0.09, "most": 0.52, "sum": 0.94}}, "PBEsol": {"lengths_scaled_by": 0.9912, "ballistic_conductance_along": {"[010]": {"in_quanta_of_2e2_over_h_per_nm_of_width": 4.27, "per_area_of_the_cross_section_per_fOhm_m2": 0.181, "the_bulk's_per_fOhm_m2": 0.0604, "over_the_bulk's": 3.0, "quanta_with_the_chemical_potential_shifted_by_eV": {"-0.2": 8.0, "-0.1": 6.72, "+0.1": 4.9, "+0.2": 4.99}, "conductivity_over_the_bulk's_if_all_states_had_one_lifetime": 1.65}, "[001]": {"in_quanta_of_2e2_over_h_per_nm_of_width": 1.45, "per_area_of_the_cross_section_per_fOhm_m2": 0.0615, "the_bulk's_per_fOhm_m2": 0.0272, "over_the_bulk's": 2.26, "quanta_with_the_chemical_potential_shifted_by_eV": {"-0.2": 2.45, "-0.1": 2.46, "+0.1": 2.58, "+0.2": 3.78}, "conductivity_over_the_bulk's_if_all_states_had_one_lifetime": 1.01}}, "density_of_states_at_the_chemical_potential_per_eV_and_atom_of_the_conductor": 0.22, "the_bulk's_density_of_states": 0.0478, "work_function_eV": 4.64, "excess_energy_eV_per_atom": 0.315, "excess_energy_per_nominal_surface_J_m2": 2.94, "moments_in_the_atoms'_spheres_muB": "none"}, "RPBE": {"lengths_scaled_by": 1.0047, "ballistic_conductance_along": {"[010]": {"in_quanta_of_2e2_over_h_per_nm_of_width": 4.15, "per_area_of_the_cross_section_per_fOhm_m2": 0.174, "the_bulk's_per_fOhm_m2": 0.0584, "over_the_bulk's": 2.97, "quanta_with_the_chemical_potential_shifted_by_eV": {"-0.2": 7.58, "-0.1": 6.25, "+0.1": 4.76, "+0.2": 4.81}, "conductivity_over_the_bulk's_if_all_states_had_one_lifetime": 1.59}, "[001]": {"in_quanta_of_2e2_over_h_per_nm_of_width": 1.49, "per_area_of_the_cross_section_per_fOhm_m2": 0.0626, "the_bulk's_per_fOhm_m2": 0.0266, "over_the_bulk's": 2.35, "quanta_with_the_chemical_potential_shifted_by_eV": {"-0.2": 2.32, "-0.1": 2.4, "+0.1": 2.65, "+0.2": 3.72}, "conductivity_over_the_bulk's_if_all_states_had_one_lifetime": 1.05}}, "density_of_states_at_the_chemical_potential_per_eV_and_atom_of_the_conductor": 0.242, "the_bulk's_density_of_states": 0.0503, "work_function_eV": 4.46, "excess_energy_eV_per_atom": 0.267, "excess_energy_per_nominal_surface_J_m2": 2.43, "moments_in_the_atoms'_spheres_muB": "none", "another_state_of_the_spins": {"from": "larger starting moments", "the_cell's_energy_over_the_state_above_eV": 0.005, "moments_muB": {"least": -0.04, "most": 0.33, "sum": 0.58}}}, "PBEsol+SOC": {"lengths_scaled_by": 0.9912, "ballistic_conductance_along": {"[010]": {"in_quanta_of_2e2_over_h_per_nm_of_width": 4.19, "per_area_of_the_cross_section_per_fOhm_m2": 0.178, "the_bulk's_per_fOhm_m2": 0.054, "over_the_bulk's": 3.29, "quanta_with_the_chemical_potential_shifted_by_eV": {"-0.2": 7.71, "-0.1": 6.32, "+0.1": 4.83, "+0.2": 4.86}, "conductivity_over_the_bulk's_if_all_states_had_one_lifetime": 1.82}, "[001]": {"in_quanta_of_2e2_over_h_per_nm_of_width": 1.44, "per_area_of_the_cross_section_per_fOhm_m2": 0.0612, "the_bulk's_per_fOhm_m2": 0.0248, "over_the_bulk's": 2.47, "quanta_with_the_chemical_potential_shifted_by_eV": {"-0.2": 2.21, "-0.1": 2.27, "+0.1": 2.54, "+0.2": 3.57}, "conductivity_over_the_bulk's_if_all_states_had_one_lifetime": 1.18}}, "density_of_states_at_the_chemical_potential_per_eV_and_atom_of_the_conductor": 0.224, "the_bulk's_density_of_states": 0.0472}}, "agreement_on_the_conductance_per_area": {"[010]": {"range_across_methods_as_percent_of_their_mean": 9, "it_is": "above the bulk's in every method"}, "[001]": {"range_across_methods_as_percent_of_their_mean": 37, "it_is": "above the bulk's in every method"}}, "inside_the_film": {"about": "In r²SCAN. The shares of the conductance along [010] weigh each state by its projections on the atoms' spheres, which favour d orbitals.", "layers": 11, "spacings_of_the_top_layers_in_the_bulk_and_here_A": [[1.675, 1.574], [1.675, 1.704], [1.675, 1.668]], "percent_of_the_conductance_by_layer_from_the_top": [["Nb2P2", 17.4], ["Nb2P2", 10.1], ["Nb2P2", 9.2], ["Nb2P2", 5.2], ["Nb2P2", 5.9], ["Nb2P2", 4.4], ["Nb2P2", 5.9], ["Nb2P2", 5.2], ["Nb2P2", 9.2], ["Nb2P2", 10.1], ["Nb2P2", 17.4]]}, "structure_in_r²SCAN": {"repeat_A": [[3.3501, 0.0, 0.0], [0.0, 11.4742, 0.0]], "currents'_directions": {"[010]": [1.0, 0.0, 0.0], "[001]": [0.0, -1.0, 0.0]}, "atoms_A": [["P", 1.675, 7.592, 7.542], ["P", 0.0, 4.569, 7.546], ["Nb", 1.675, 2.754, 7.644], ["Nb", 0.0, 0.194, 7.658], ["P", 0.0, 1.944, 9.302], ["P", 1.675, 10.57, 9.167], ["Nb", 0.0, 8.583, 9.132], ["Nb", 1.675, 5.701, 9.086], ["P", 1.675, 7.643, 10.829], ["P", 0.0, 4.812, 10.856], ["Nb", 1.675, 2.89, 10.924], ["Nb", 0.0, -0.001, 10.896], ["P", 0.0, 1.917, 12.578], ["P", 1.675, 10.514, 12.558], ["Nb", 0.0, 8.598, 12.519], ["Nb", 1.675, 5.744, 12.524], ["P", 1.675, 7.658, 14.215], ["P", 0.0, 4.796, 14.219], ["Nb", 1.675, 2.882, 14.239], ["Nb", 0.0, -0.005, 14.233], ["P", 0.0, 1.918, 15.9], ["P", 1.675, 10.518, 15.9], ["Nb", 0.0, 8.602, 15.9], ["Nb", 1.675, 5.742, 15.9], ["P", 1.675, 7.658, 17.585], ["P", 0.0, 4.796, 17.581], ["Nb", 1.675, 2.882, 17.561], ["Nb", 0.0, -0.005, 17.567], ["P", 0.0, 1.917, 19.222], ["P", 1.675, 10.514, 19.242], ["Nb", 0.0, 8.598, 19.281], ["Nb", 1.675, 5.744, 19.276], ["P", 1.675, 7.643, 20.971], ["P", 0.0, 4.812, 20.944], ["Nb", 1.675, 2.89, 20.876], ["Nb", 0.0, -0.001, 20.904], ["P", 0.0, 1.944, 22.498], ["P", 1.675, 10.57, 22.633], ["Nb", 0.0, 8.583, 22.668], ["Nb", 1.675, 5.701, 22.714], ["P", 1.675, 7.592, 24.258], ["P", 0.0, 4.569, 24.254], ["Nb", 1.675, 2.754, 24.156], ["Nb", 0.0, 0.194, 24.142]], "their_moments_muB": [0.01, 0.01, -0.09, 0.53, -0.01, -0.01, 0.01, 0.01, 0.0, 0.0, 0.02, 0.01, 0.0, 0.0, -0.01, 0.0, 0.0, 0.0, 0.0, 0.0, 0.0, 0.0, 0.0, 0.0, 0.0, 0.0, 0.0, 0.0, 0.0, 0.0, -0.01, 0.0, 0.0, 0.0, 0.02, 0.01, -0.01, -0.01, 0.01, 0.01, 0.01, 0.01, -0.09, 0.53]}, "notes_on_the_results": {"doubts": ["It has moments in r²SCAN, unlike the bulk in these runs. r²SCAN tends to overestimate a metal's moments, so they may be too large or spurious.", "The methods differ by over half on the largest moment, which is part of their spread.", "In r²SCAN, PBEsol, RPBE and PBEsol+SOC the conductance changes by over half within 0.1 eV of the chemical potential, so a small error in the levels would move it much.", "In RPBE two starts ended in different states of the spins. "]}, "run_times": ["r²SCAN relaxation of a bulk crystal, in VASP, 2 runs (4 atoms): 45 to 303 s each on 16 vCPUs (AMD EPYC, Intel Xeon).", "r²SCAN bands of a bulk crystal, in VASP (4 atoms): 7,764 s on 32 vCPUs (AMD EPYC).", "PBEsol relaxation of a bulk crystal, in VASP, 2 runs (4 atoms): 20 to 93 s each on 16 vCPUs (AMD EPYC).", "PBEsol bands of a bulk crystal, in VASP (4 atoms): 2,304 s on 32 vCPUs (AMD EPYC).", "RPBE relaxation of a bulk crystal, in VASP, 2 runs (4 atoms): 23 to 115 s each on 16 vCPUs (AMD EPYC).", "RPBE bands of a bulk crystal, in VASP (4 atoms): 3,705 s on 32 vCPUs (AMD EPYC).", "PBEsol bands with spin–orbit coupling of a bulk crystal, in VASP (4 atoms): 16,345 s on 32 vCPUs (Intel Xeon).", "PBEsol relaxation of a film, in VASP, 2 runs (44 atoms): 5,815 to 10,536 s each on 32 vCPUs (AMD EPYC, Intel Xeon).", "r²SCAN relaxation of a film, in VASP, 2 runs (44 atoms): 5,918 to 9,401 s each on 32 vCPUs (AMD EPYC, Intel Xeon).", "r²SCAN single point of a film, in VASP, 3 runs (44 atoms): 4,816 to 9,665 s each on 32 vCPUs (AMD EPYC).", "r²SCAN bands of a film, in VASP (44 atoms): 18,618 s on 32 vCPUs (Intel Xeon).", "r²SCAN single point of a bulk crystal, in VASP (4 atoms): 216 s on 16 vCPUs (Intel Xeon).", "PBEsol bands of a film, in VASP (44 atoms): 14,013 s on 32 vCPUs (Intel Xeon).", "PBEsol single point of a film, in VASP (44 atoms): 3,372 s on 32 vCPUs (AMD EPYC).", "PBEsol single point of a bulk crystal, in VASP (4 atoms): 53 s on 16 vCPUs (Intel Xeon).", "RPBE bands of a film, in VASP (44 atoms): 13,382 s on 32 vCPUs (Intel Xeon).", "RPBE single point of a film, in VASP (44 atoms): 3,951 s on 32 vCPUs (AMD EPYC).", "RPBE single point of a bulk crystal, in VASP (4 atoms): 102 s on 16 vCPUs (AMD EPYC).", "PBEsol bands with spin–orbit coupling of a film, in VASP (44 atoms): 21,563 s on 32 vCPUs (AMD EPYC)."]}